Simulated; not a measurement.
{"property": "formation energy and charge levels of a defect in a 2D semiconductor or insulator", "host": "monolayer HfS₂ (1T)", "formula": "HfS2", "defect": "O on a site of S beside a vacancy on a site of S across the layer", "symbol": "O_S–v_S(across)", "series": ["Atoms on a site of S, beside a vacancy on a site of S across the layer, in monolayer HfS₂, with what is put in changing", "Monolayers with O on the site of an anion beside a vacancy on the site of an anion across the layer, with the host changing"], "method": "Plane-wave PAW DFT in our DFT code, on a free-standing monolayer that repeats only in its plane, with no symmetry and no vibrations. r²SCAN+rVV10 made 60 rough relaxations in a cell of 36 sites at one k-point, from different sites, remade bonds, random moves and net spins, and from the lowest neutral shapes among 120 relaxations in a learned potential. The search had no starts from the learned potential PET-MAD. In 3,051 other cases its starts gave a neutral form over 0.1 eV (4% of a typical gap) below the other first starts' in 1.0%, and such a form of another defect in 2.4%. That test covered only neutral states. r²SCAN+rVV10 relaxed the lowest few at each charge in the main cell of 108 sites at Γ, and HSE06, which has no dispersion here, relaxed the lowest few of those, and each charge's shape at the next. r²SCAN+rVV10 also tried HSE06's lowest. rev-vdW-DF2 relaxed only r²SCAN+rVV10's lowest, or failing that HSE06's. Each of these three functionals has its own lattice, which is held. Forces were brought under 0.025 eV/Å. The charges from −2 to +2 were tried. The screened hybrid is a single point on HSE06's structure. It is r²SCAN with a share of exact exchange that follows the sheet's calculated screening, from 10% at short range to 100% at long range. Spin–orbit coupling is only in the values that name it, which are single points with any moment along the normal. Each listed charge's lowest state in the main cell was tested by our DFT code's search for lower electronic states. A charged cell is corrected to a lone defect by our own form of the dielectric-slab correction (after Komsa and others, Phys. Rev. X 4, 031044), with r²SCAN+rVV10's static polarisabilities and the far atoms' potentials.", "lab_check_and_known_error": "This kind missed its lab check for levels, sites and ionisation energies, and passed it for the type of doping. The levels were measured by tunnelling in Mo and W dichalcogenides on substrates, while these sheets are free, and are themselves uncertain by 0.1 to 0.35 eV. With spin–orbit shifts added, HSE06's one-electron levels missed 21 measured depths by 0.30 eV on average (14% of the gap, against a mark of 10%), mostly by being shallower, and ordered 87% of clearly different pairs rightly. Its charge transition levels missed 12 by 0.29 eV (15%), the screened hybrid's by 0.27 (14%), and both ordered only 55% rightly. HSE06 had the measured type of doping in 24 of 26 cases, and the site, shape or spin in 10 of 14, some of them measured on thicker crystals, and two hosts' ionisation energies missed by 3% on average. Before doubtful measurements were set aside those were 25 of 29, 10 of 15 and, for three hosts, 6%. No formation energy was checked against a measurement. In r²SCAN+rVV10, and mostly in Mo and W dichalcogenides, a cell about twice as large moved formation energies and levels by 0.02 eV on average (under 1% of the mean energy or gap), though a shallow carrier's can move by 0.2. In that functional VASP repeated 49 formation energies to 0.02 eV on average (0.7% of their mean size), and 99 levels to under 0.01 eV (0.3% of the gap). In 59 cases from across this kind, a search with three times the starts found an HSE06 state that was over 0.1 eV lower (4% of a typical gap) at 10 of 195 charges, by up to 0.85 eV, though at none in a Mo or W dichalcogenide.", "definitions": "A defect counts as named while its guests stay near their sites and no other atom leaves its own by most of a bond. Other defects of the same atoms, such as swaps, weren't searched in full. Charge transition levels are thermodynamic, between the lowest shapes and spins found at each charge, and include the weakly screened energy of charging a sheet in vacuum. Of the band gaps, only the screened hybrid's and G₀W₀'s have that energy too, so a level just beyond another method's edge (a negative depth) can be inside a free sheet's gap. The screened hybrid's depths can be a few tenths of an eV too large, as its gap is mostly wider than G₀W₀'s and lacks spin–orbit coupling. A substrate or a dielectric would narrow the gap, and make donors and acceptors shallower. A carrier spreads over the cell if its mean weight on the outer half of the atoms is over 60% of that on all. A charge that is only such a carrier isn't counted, and a method that doesn't hold a charge has no value for its levels. A defect that is positive at mid-gap acts as a donor, and one that is negative as an acceptor, while a neutral one may still be a deep trap. There two charges are given where a level lies within 0.1 eV, and a neutral defect's spread carrier counts as given up. The screening length is 2π times the in-plane polarisability. One-electron levels are Kohn–Sham eigenvalues above that method's valence band, aligned by the far atoms with no charge correction. They're among the ten bands on either side of the last filled one, less those that spread over the cell. Without spin or spin–orbit coupling each holds two electrons. HSE06's solid reservoirs have r²SCAN+rVV10's cells, which are scaled to its own minimum unless they hold layers, chains or molecules. In a limit that is rich in one of the host's elements, the monolayer sets the other's, and no further compound is considered. A method in which the monolayer is unstable against its elements has no such limits. Heights count from the bent sheet, and nearest atoms are in Å from the defect's middle, with z along the normal. Moments are Hirshfeld's. A small v is a vacancy.", "notes": ["O_S–v_S(across)(0) has another spin within 0.05 eV in HSE06, so its spin is undecided.", "At the charge -1, r²SCAN+rVV10 didn't hold a further electron at the defect.", "At the charge -2, r²SCAN+rVV10 didn't hold a further electron at the defect."], "host_values": {"lattice_constants_Å": {"HSE06": [3.649], "r²SCAN+rVV10": [3.633], "rev-vdW-DF2": [3.629]}, "bonds_in_HSE06_Å": {"Hf–S": [2.55]}, "band_gap_eV": {"HSE06": 2.18, "screened hybrid": 3.05, "r²SCAN+rVV10": 1.63, "rev-vdW-DF2": 1.22, "r²SCAN+rVV10 with spin–orbit coupling": 1.56, "G₀W₀ from r²SCAN, on HSE06's structure": 3.04}, "valence_band_from_the_vacuum_eV": {"HSE06": -7.06, "screened hybrid": -7.5, "r²SCAN+rVV10": -6.71, "rev-vdW-DF2": -6.52, "r²SCAN+rVV10 with spin–orbit coupling": -6.64}, "static_screening_length_in_r²SCAN+rVV10_Å": 101.8, "carriers_trapped_by_the_perfect_sheet": {"about": "In the same cells and methods, the sheet with no defect was searched for a pair of holes or of electrons that traps itself, from joined atoms and broken bonds, and in HSE06 for a single carrier, from a few distortions. A positive depth means that they are lower trapped than in the band, and a negative one that the state is metastable. No barrier to trapping was calculated, and none of this was checked against a measurement.", "states": [{"carriers": "two holes", "structure_in_HSE06": "Of the host's atoms, these have drawn together: S–S from 3.65 to 2.09 Å. Of the host's atoms, these have drawn apart: Hf–S from 2.55 to 3.66 Å (×2). The sheet bends by 0.2 Å across the cell.", "transition": "(+2/0)", "above_the_valence_band_eV": {"HSE06": -0.27, "screened hybrid": 0.06, "r²SCAN+rVV10": -0.7}}]}, "formation_energy_eV_per_formula_unit": {"HSE06": -5.32, "r²SCAN+rVV10": -5.21, "rev-vdW-DF2": -4.72}}, "formation_energy_when_neutral_eV": {"caution": "Some of these results are doubtful; see the notes after them.", "from O₂ gas and α-S": {"HSE06": 1.77, "r²SCAN+rVV10": 1.41, "rev-vdW-DF2": 0.74}, "on the two limits": "They are lower bounds, since a guest's own compounds with the host's elements may form first, which can raise them by several eV.", "Hf-rich, with O from O₂ gas": {"HSE06": -3.55, "r²SCAN+rVV10": -3.8, "rev-vdW-DF2": -3.97}, "S-rich, with O from O₂ gas": {"HSE06": 1.77, "r²SCAN+rVV10": 1.41, "rev-vdW-DF2": 0.74}, "notes_on_the_results": {"caution": ["A carrier spreads over the cell, so this value depends on the cell's size. In r²SCAN+rVV10 it moves by +0.27 eV from Γ to the zone's boundary."]}}, "energy_to_part_it_into_its_two_neutral_defects_eV": {"HSE06": -0.06, "r²SCAN+rVV10": -0.05, "rev-vdW-DF2": -0.02}, "charge_with_the_Fermi_level_at_mid_gap": {"HSE06": "+2", "screened hybrid": "+2", "r²SCAN+rVV10": "+2", "rev-vdW-DF2": "+2 or +1"}, "charges_stable_within_the_gap": {"HSE06": [2, 1, 0], "screened hybrid": [2, 1, 0]}, "charge_transition_levels": [{"transition": "(+2/+1)", "caution": "Some of these results are doubtful; see the notes after them.", "from_the_vacuum_eV": {"HSE06": -5.5, "screened hybrid": -5.57, "r²SCAN+rVV10": -5.67, "rev-vdW-DF2": -5.87, "r²SCAN+rVV10 with spin–orbit coupling": -5.66}, "above_the_valence_band_eV": {"HSE06": 1.55, "screened hybrid": 1.93, "r²SCAN+rVV10": 1.04, "rev-vdW-DF2": 0.65, "r²SCAN+rVV10 with spin–orbit coupling": 0.98}, "below_the_conduction_band_eV": {"HSE06": 0.63, "screened hybrid": 1.13, "r²SCAN+rVV10": 0.58, "rev-vdW-DF2": 0.58, "r²SCAN+rVV10 with spin–orbit coupling": 0.58}, "notes_on_the_results": {"caution": ["In r²SCAN+rVV10, rev-vdW-DF2 and r²SCAN+rVV10 with spin–orbit coupling a carrier spreads over the cell, unlike in HSE06."]}}, {"transition": "(+1/0)", "caution": "Some of these results are doubtful; see the notes after them.", "from_the_vacuum_eV": {"HSE06": -5.13, "screened hybrid": -5.0, "r²SCAN+rVV10": -5.3, "rev-vdW-DF2": -5.51, "r²SCAN+rVV10 with spin–orbit coupling": -5.29}, "above_the_valence_band_eV": {"HSE06": 1.93, "screened hybrid": 2.49, "r²SCAN+rVV10": 1.41, "rev-vdW-DF2": 1.01, "r²SCAN+rVV10 with spin–orbit coupling": 1.35}, "below_the_conduction_band_eV": {"HSE06": 0.25, "screened hybrid": 0.56, "r²SCAN+rVV10": 0.22, "rev-vdW-DF2": 0.21, "r²SCAN+rVV10 with spin–orbit coupling": 0.21}, "notes_on_the_results": {"caution": ["A carrier spreads over the cell, so this is a shallow, band-like level whose depth is mostly set by the cell's size, above all in the screened hybrid. In r²SCAN+rVV10 it moves by +0.08 eV from Γ to the zone's boundary."]}}], "agreement_of_the_methods": "HSE06, r²SCAN+rVV10 and rev-vdW-DF2 agree on the sign of the formation energy from the elements, and span 1.03 eV, or 58% of the largest. HSE06, screened hybrid, r²SCAN+rVV10 and rev-vdW-DF2 agree on its charge at mid-gap, though a level lies close to there. From the vacuum, the 4 functionals' (+2/+1) levels span 0.37 eV, or 17% of HSE06's gap. From the vacuum, the 4 functionals' (+1/0) levels span 0.51 eV, or 23% of HSE06's gap.", "states": [{"charge": 2, "method": "HSE06", "net_spin_μB": 0, "structure": "One O lies 0.97 Å inwards and 0.13 Å sideways from a site of S, with 3 Hf at 2.09 (×2) and 2.23 Å. A site of S is empty, and around it Hf–Hf is 3.87 and 4.17 (×2) Å, against 3.65 Å in the perfect sheet. The two sites are 3.56 Å apart. The sheet bends by 0.2 Å across the cell.", "Bader_charges_e": ["O -1.39"], "one_electron_levels_in_the_gap_eV": {"HSE06": [], "r²SCAN+rVV10 with spin–orbit coupling": []}, "charge_correction_eV": 1.89, "nearest_atoms": ["O -0.86 0.50 0.45", "Hf 0.73 1.81 0.15", "Hf -1.21 -1.54 0.15", "Hf -2.70 1.56 -0.22", "Hf 2.95 -1.71 0.34", "S -0.88 2.75 -1.56", "S -2.82 -0.61 -1.56", "S 2.51 0.54 1.39", "S 0.79 -2.44 1.40", "S 2.57 2.59 -1.36", "S -0.96 -3.52 -1.35", "S -2.75 3.62 1.30", "S -4.51 0.58 1.30", "S 4.43 -0.56 -1.29", "S 2.70 -3.56 -1.29", "S -2.89 -2.55 1.49", "S 0.77 3.78 1.49"]}, {"charge": 1, "method": "HSE06", "net_spin_μB": 1, "structure": "One O lies 0.85 Å inwards and 0.05 Å sideways from a site of S, with 3 Hf at 2.07 (×2) and 2.17 Å. A site of S is empty, and around it Hf–Hf is 3.64 and 3.85 (×2) Å, against 3.65 Å in the perfect sheet. The two sites are 3.55 Å apart.", "largest_moments_μB": ["Hf 0.22", "Hf 0.22", "Hf 0.22"], "Bader_charges_e": ["O -1.40"], "one_electron_levels_in_the_gap_eV": {"HSE06": ["1.48: up, filled, 62% on Hf, 34% on S, 5% on O"], "r²SCAN+rVV10 with spin–orbit coupling": []}, "charge_correction_eV": 0.48, "nearest_atoms": ["O -0.89 0.51 0.59", "Hf -1.03 -1.51 0.14", "Hf 0.79 1.65 0.14", "Hf -2.66 1.53 -0.15", "Hf 2.82 -1.63 0.27", "S -0.85 2.67 -1.53", "S -2.74 -0.60 -1.53", "S 2.63 2.55 -1.37", "S -0.90 -3.55 -1.37", "S 2.69 -3.57 -1.31", "S 4.44 -0.54 -1.32", "S 0.82 -2.55 1.51", "S 2.62 0.56 1.51", "S -2.72 3.61 1.34", "S -4.49 0.55 1.34", "S 0.83 3.70 1.46", "S -2.79 -2.57 1.46"], "next_states_found": [{"higher_by_eV": {"HSE06": 0.01}, "net_spin_μB": 1, "structure": "One O lies 0.96 Å inwards and 0.13 Å sideways from a site of S, with 3 Hf at 2.09 (×2) and 2.23 Å. A site of S is empty, and around it Hf–Hf is 3.87 and 4.17 (×2) Å, against 3.65 Å in the perfect sheet. The two sites are 3.56 Å apart."}]}, {"charge": 0, "method": "HSE06", "net_spin_μB": 0, "structure": "One O lies 0.95 Å inwards and 0.12 Å sideways from a site of S, with 3 Hf at 2.09 (×2) and 2.23 Å. A site of S is empty, and around it Hf–Hf is 3.87 and 4.17 (×2) Å, against 3.65 Å in the perfect sheet. The two sites are 3.56 Å apart.", "Bader_charges_e": ["O -1.39"], "electrons_spread_over_the_cell": 2, "one_electron_levels_in_the_gap_eV": {"HSE06": [], "r²SCAN+rVV10 with spin–orbit coupling": []}, "nearest_atoms": ["O -0.86 0.50 0.48", "Hf 0.73 1.81 0.16", "Hf -1.21 -1.54 0.16", "Hf -2.70 1.56 -0.19", "Hf 2.96 -1.71 0.31", "S -0.89 2.74 -1.54", "S -2.82 -0.60 -1.54", "S 0.80 -2.44 1.39", "S 2.52 0.53 1.39", "S 2.57 2.60 -1.36", "S -0.96 -3.52 -1.36", "S -2.75 3.62 1.33", "S -4.51 0.57 1.33", "S 4.44 -0.56 -1.31", "S 2.70 -3.57 -1.31", "S 0.77 3.77 1.51", "S -2.88 -2.56 1.51"], "next_states_found": [{"higher_by_eV": {"HSE06": 0.01}, "net_spin_μB": 2, "structure": "One O lies 0.83 Å inwards from a site of S, with 3 Hf at 2.08 (×2) and 2.16 Å. A site of S is empty, and around it Hf–Hf is 3.63 and 3.85 (×2) Å, against 3.65 Å in the perfect sheet. The two sites are 3.55 Å apart."}, {"higher_by_eV": {"HSE06": 0.02}, "net_spin_μB": 0, "structure": "One O lies 0.78 Å inwards from a site of S, with 3 Hf at 2.07 (×2) and 2.11 Å. A site of S is empty, and around it Hf–Hf is 3.40 and 3.53 (×2) Å, against 3.65 Å in the perfect sheet. The two sites are 3.55 Å apart."}]}], "lowest_neutral_shapes_of_the_search": [{"method": "r²SCAN+rVV10, roughly, in the small cell", "above_the_lowest_eV": 0.0, "net_spin_μB": 0, "structure": "One O lies 0.91 Å inwards and 0.10 Å sideways from a site of S, with 3 Hf at 2.08 (×2) and 2.21 Å. A site of S is empty, and around it Hf–Hf is 3.81 and 4.13 (×2) Å, against 3.63 Å in the perfect sheet. The two sites are 3.57 Å apart."}, {"method": "r²SCAN+rVV10, roughly, in the small cell", "above_the_lowest_eV": 0.0, "net_spin_μB": 2, "structure": "One O lies 0.85 Å inwards and 0.05 Å sideways from a site of S, with 3 Hf at 2.07 (×2) and 2.17 Å. A site of S is empty, and around it Hf–Hf is 3.64 and 3.88 (×2) Å, against 3.63 Å in the perfect sheet. The two sites are 3.57 Å apart."}], "run_times": ["r²SCAN+rVV10 single point in our DFT code (36 atoms): 14 s on 4 vCPUs (AMD EPYC).", "r²SCAN+rVV10 rough relaxations of the search, up to eight in turn, in our DFT code, 13 runs (35 atoms): 26 to 786 s each on 4 vCPUs (AMD EPYC 9755).", "relaxations with a learned potential, and not DFT (35 atoms): 5 s on one shared H100.", "r²SCAN+rVV10 single point in our DFT code, 5 runs (107 to 108 atoms): 45 to 264 s each on 16 vCPUs (AMD EPYC, AMD EPYC 9755).", "r²SCAN+rVV10 relaxation in our DFT code, 8 runs (107 atoms): 161 to 433 s each on 16 vCPUs (AMD EPYC 9755, Intel Xeon 6975P-C, Intel Xeon Platinum 8488C).", "HSE06 single point in our DFT code (108 atoms): 14 s on one H200.", "HSE06 relaxation in our DFT code, 7 runs (107 atoms): 16 to 29 s each on one H100.", "HSE06 search for a lower electronic state in our DFT code, 5 runs (107 atoms): 50 to 136 s each on one H100.", "r²SCAN+rVV10 search for a lower electronic state in our DFT code, 5 runs (107 atoms): 475 to 1,013 s each on 16 vCPUs (AMD EPYC 9755, Intel Xeon 6975P-C).", "screened hybrid single point in our DFT code (108 atoms): 819 s on 16 vCPUs (AMD EPYC).", "screened hybrid single point with a search for a lower electronic state in our DFT code, 3 runs (107 atoms): 61 to 158 s each on one H100.", "rev-vdW-DF2 single point in our DFT code (108 atoms): 36 s on 16 vCPUs (AMD EPYC).", "rev-vdW-DF2 relaxation with a search for a lower electronic state in our DFT code, 3 runs (107 atoms): 164 to 427 s each on 16 vCPUs (AMD EPYC 9755).", "r²SCAN+rVV10 spin–orbit single point in our DFT code (108 atoms): 107 s on 32 vCPUs (AMD EPYC).", "r²SCAN+rVV10 spin–orbit single point with a search for a lower electronic state in our DFT code, 3 runs (107 atoms): 25 to 45 s each on one H100."]}